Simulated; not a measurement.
{"formula": "Li6Te2S", "space_group": "I4/mmm", "property": "electric field gradients and quadrupole couplings", "method": {"name": "r²SCAN", "program": "dft", "known_error": "In our tests on 74 crystals, 83 quadrupole couplings of various elements lay typically 10% from the measured ones, and within 25% four times in five, though small ones can be far off."}, "notes": ["The gradients are for atoms at rest. Vzz is the tensor's principal value of largest size. A coupling is the size of eQVzz/h, for the isotope's tabulated quadrupole moment Q (Stone, IAEA, INDC(NDS)-0833, 2021). A site's number counts its element's sites in the structure's order.", "Spin–orbit coupling is left out, which can move the gradients at and beside Te. In our tests it moved some heavy elements' by next to nothing, and Bi's in Bi₂Se₃ by over half.", "The remaining notes are on the crystal's structure and ground state.", "The gap in r²SCAN is typically 20 to 30% too narrow, by our tests.", "With spin–orbit coupling a gap in r²SCAN is usually too narrow, so it needn't be nearer the real one than the gap without."], "values": {"sites": {"Li1": {"Vzz_1e21_V_per_m2": -0.03, "asymmetry": 0.0, "Vzz_axis": "along c", "isotope": "7Li", "quadrupole_coupling_size_MHz": 0.029, "highest_NQR_line_MHz": 0.015}, "Li2": {"Vzz_1e21_V_per_m2": -0.052, "asymmetry": 0.09, "Vzz_axis": "at right angles to c", "isotope": "7Li", "quadrupole_coupling_size_MHz": 0.05, "highest_NQR_line_MHz": 0.025}, "Te": {"Vzz_1e21_V_per_m2": 5.63, "asymmetry": 0.0}, "S": {"Vzz_1e21_V_per_m2": -2.36, "asymmetry": 0.0, "isotope": "33S", "quadrupole_coupling_size_MHz": 3.96, "highest_NQR_line_MHz": 1.98}}}, "structure": {"cell": {"a": 4.395, "c": 18.944}, "sites": [["Li", "4d", 0, 0.5, 0.25], ["Li", "8g", 0, 0.5, 0.0736], ["Te", "4e", 0, 0, 0.3384], ["S", "2a", 0, 0, 0]], "relaxed_in": "r²SCAN", "starting_structure": "a calculated one from the Alexandria database"}, "ground_state": {"method": "r²SCAN", "program": "dft", "energy_above_hull_meV_per_atom": 39, "magnetic_order": "none"}, "run_times": {"this_property": ["r²SCAN single point with electric field gradients (9 atoms, 243 k-points): 7 s on 4 vCPUs (Intel Xeon)."]}}